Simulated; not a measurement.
{"material": "amorphous SiO₂/largely crystalline HfO₂ with an oxide layer of 75% Ga and 25% Sc", "family": "dipole layers between amorphous silica and largely crystalline hafnia", "design": {"dopant": "Sc", "codopant": "Ga", "share": 75}, "added_cations_1e14_per_cm2": {"Ga": 5.44, "Sc": 1.81}, "method": "Learned potentials made this structure. NEP89 quenched the two films, and PET-MAD relaxed them, and then, with every mass set to 25 u, melted the middle of the stack at 5000 K, held it at 3200 K for 4.5 ps, cooled it to 1400 K in 9 ps and then to 100 K, and relaxed it. r²SCAN at 500 eV (PAW, Γ point, dipole correction) then relaxed it for up to 12 steps, towards 0.12 eV/Å. Atoms tagged 0 stayed where the potentials put them, and those tagged 2 moved as one body. The undoped stacks' and crystalline oxides' values were calculated beforehand in the DFT code, with the same PAW files. A threshold shift is the vacuum step of a blank, which is the same stack with a layer of HfO₂, less this stack's.", "check_against_measurements": "This method missed its check: for six elements, differences between mean shifts were 0.32 V off, where 0.25 was allowed and predicting no change gives 0.44. That supports a large change's direction, and not its size. The other quantities are unchecked. No measured shift was compared for Ga. Measured with Sc alone, in other stacks: −0.05 V for a whole film of its oxide, with fixed charge taken out (Adachi et al., ECS Transactions 11(4), 157, 2007).", "limits": "There is no silicon channel, gate metal or fixed charge, and the layer was put at the interface by hand. The potentials have no explicit long-range electrostatics. PET-MAD's energies favour large dipoles more than r²SCAN's do, so it probably exaggerates differences between layers. The slab's free faces can set its gap. The melt's height is fixed by an assumed volume for each oxide, which the added thickness mostly repeats.", "note": "This is one small glass. Its step scatters from glass to glass by 0.6 to 1.2 V, depending on the layer, so only the mean of many is a prediction. A state's shares are as the DFT code divides it among the atoms, and another division would give other shares.", "zero_of_the_shifts": "The blank only adds HfO₂ to HfO₂, which should shift nothing, yet its vacuum step lies 0.26 ± 0.05 V from that of the stack with no layer, for an unknown cause. So the zero of these shifts is unsure by about that much, and those from the blank were mostly more negative than the measured ones.", "threshold_shift_of_all_cells_V": {"mean": 0.043, "standard_error": 0.068, "cells": 127, "mean_from_the_stack_with_no_layer": 0.308}, "r2SCAN": {"vacuum_step_hafnia_less_silica_eV": -1.078, "slab_gap_eV": 4.202, "highest_filled_state_shares": {"Si": 0.0, "O": 0.95, "Hf": 0.05, "Ga": 0.0, "Sc": 0.01}, "lowest_empty_state_shares": {"Si": 0.04, "O": 0.55, "Hf": 0.13, "Ga": 0.24, "Sc": 0.04}, "threshold_shift_V": -0.835, "largest_force_left_eV_per_angstrom": 0.104, "dopants": {"Ga": {"effective_coordination_number": 4.32, "oxygen_bond_angstrom": 1.894, "share_of_its_oxygens_on_Si": 0.35, "share_of_its_oxygens_on_Hf": 0.65}, "Sc": {"effective_coordination_number": 5.38, "oxygen_bond_angstrom": 2.075, "share_of_its_oxygens_on_Si": 0.4, "share_of_its_oxygens_on_Hf": 0.7}}, "Si_O_Si_bridges": 43, "oxygens_on_one_Si": 10, "O_O_bonds": 0}, "structure_from_the_learned_potentials": {"cell_angstrom": [10.5, 10.5, 29.0], "elements": "Si Si O O O O Si Si O Si Si Si O O Si O O O O O Si Si Si O Si Si O O Si Si O Si O O O O O Si Si O O O O O O O O O O O Si O Si O O O Si O O O Si O O O O O O O O Si Si O O O O O O O O Hf Hf O Hf Hf O O Hf O O Hf Hf O O O Hf O O O O O O O Hf O O Hf Hf Hf Hf O O Hf Hf O O O Hf Hf O O O O O O Hf O O Hf Hf O O O O Hf O O Hf O O O Hf O Hf O Ga O O O O Sc Ga O Ga O O Ga Sc Ga O O O O Ga O", "tags": "01010001011101111101010101100000111011110001101110110101101000011001101012222211222222211221121212121111111222211221222111212212121221111122111111111111111111111111", "positions_angstrom": [[0.085, 1.847, 6.502], [0.241, 9.244, 10.077], [5.733, 1.923, 9.164], [1.384, 3.098, 11.699], [9.48, 2.924, 5.87], [9.494, 8.159, 6.441], [8.336, 3.964, 6.497], [0.919, 10.414, 12.684], [6.788, 7.422, 6.212], [2.639, 4.072, 11.162], [6.88, 1.226, 10.074], [6.216, 9.988, 14.886], [6.843, 3.628, 5.923], [2.691, 5.839, 16.42], [3.903, 10.369, 12.95], [1.819, 5.394, 10.658], [6.605, 8.33, 11.819], [1.125, 1.344, 13.582], [8.656, 5.58, 6.393], [4.596, 10.129, 11.515], [0.212, 9.227, 6.793], [10.223, 3.179, 11.885], [4.4, 2.756, 8.769], [9.229, 1.974, 12.541], [8.275, 7.118, 6.873], [8.961, 7.186, 9.802], [0.529, 0.024, 11.082], [4.267, 8.167, 5.43], [3.259, 9.254, 6.18], [3.869, 7.798, 8.548], [1.657, 8.867, 6.069], [5.261, 3.991, 6.184], [4.876, 5.179, 15.057], [8.163, 6.38, 10.922], [10.296, 9.832, 13.687], [4.216, 2.88, 5.558], [5.601, 10.173, 16.398], [2.475, 2.151, 14.184], [5.656, 9.125, 10.781], [3.482, 3.317, 9.988], [1.594, 2.156, 5.952], [10.28, 0.24, 6.305], [2.362, 7.375, 8.976], [4.828, 8.09, 9.834], [2.398, 9.765, 12.818], [8.092, 7.309, 8.494], [8.352, 1.501, 9.464], [9.94, 4.342, 13.007], [6.803, 1.769, 11.63], [3.715, 9.208, 7.751], [7.525, 7.055, 12.275], [9.22, 8.736, 10.265], [5.203, 6.975, 6.109], [8.901, 7.416, 13.118], [8.313, 3.641, 8.078], [7.476, 3.285, 13.93], [7.607, 1.892, 13.043], [0.012, 2.103, 8.103], [10.346, 6.431, 9.371], [4.516, 6.73, 7.549], [3.172, 1.799, 6.229], [5.078, 5.465, 5.484], [3.427, 1.845, 7.84], [2.406, 3.76, 14.272], [9.758, 3.473, 10.351], [3.462, 0.288, 5.673], [4.916, 3.97, 7.796], [3.715, 1.457, 13.404], [3.7, 4.632, 12.218], [9.313, 2.744, 8.971], [1.317, 6.738, 9.987], [0.502, 9.185, 8.411], [8.421, 7.666, 17.836], [4.358, 4.241, 21.757], [1.881, 2.485, 23.515], [4.69, 5.99, 23.569], [9.94, 2.483, 23.569], [1.882, 5.988, 23.516], [5.589, 4.801, 18.312], [9.562, 2.451, 18.143], [3.248, 9.487, 22.042], [7.13, 9.489, 23.513], [5.835, 7.736, 23.143], [0.584, 4.233, 23.144], [4.358, 0.738, 21.758], [1.83, 7.738, 21.556], [0.583, 7.734, 23.143], [9.447, 9.788, 16.12], [2.155, 1.894, 15.766], [0.586, 0.734, 23.145], [8.498, 9.486, 22.042], [2.98, 2.468, 20.018], [7.825, 6.009, 19.923], [9.61, 0.735, 21.757], [7.083, 4.172, 19.4], [7.08, 7.734, 21.556], [0.403, 4.296, 17.772], [1.881, 9.486, 23.515], [8.342, 0.749, 18.19], [7.132, 5.989, 23.516], [8.134, 5.276, 15.486], [0.495, 7.383, 17.633], [9.504, 5.907, 17.043], [4.842, 9.67, 14.038], [3.42, 0.814, 18.097], [0.465, 0.526, 15.62], [1.572, 4.27, 19.492], [3.247, 5.99, 22.042], [5.833, 0.736, 23.144], [4.69, 9.487, 23.569], [7.128, 2.486, 23.514], [4.492, 9.535, 17.983], [1.64, 7.677, 19.409], [9.941, 5.984, 23.567], [1.83, 4.237, 21.559], [0.522, 2.451, 19.556], [8.497, 2.484, 22.043], [8.498, 5.985, 22.042], [4.688, 2.49, 23.57], [0.54, 9.426, 19.446], [2.996, 8.017, 17.691], [0.61, 5.986, 19.812], [9.608, 4.232, 21.758], [5.889, 2.318, 19.132], [3.248, 2.489, 22.042], [7.08, 0.736, 21.558], [3.048, 9.459, 19.883], [5.833, 4.238, 23.145], [9.464, 9.519, 18.142], [7.078, 4.238, 21.559], [8.358, 9.342, 19.91], [1.83, 0.739, 21.557], [9.609, 7.736, 21.755], [7.073, 7.829, 19.384], [5.939, 9.812, 19.307], [3.148, 6.017, 19.691], [4.102, 5.988, 17.894], [10.198, 7.366, 15.32], [4.359, 7.739, 21.755], [9.94, 9.484, 23.568], [1.783, 0.664, 19.408], [3.088, 3.884, 17.942], [1.708, 7.633, 15.975], [6.612, 10.135, 9.955], [6.578, 5.039, 14.479], [6.591, 5.986, 12.967], [8.305, 2.532, 19.917], [0.118, 4.957, 15.429], [1.812, 9.564, 15.692], [1.798, 3.995, 16.284], [3.456, 5.32, 13.893], [2.05, 6.627, 14.035], [7.019, 0.838, 19.569], [1.073, 8.065, 10.911], [8.454, 4.238, 17.915], [9.162, 3.764, 14.823], [0.086, 6.178, 13.722], [9.011, 8.685, 14.598], [7.212, 8.737, 14.818], [9.736, 2.357, 15.914], [5.421, 7.556, 18.226], [0.434, 0.742, 17.703], [4.167, 2.479, 18.592], [7.062, 0.724, 14.067]]}, "structure_after_r2SCAN": {"cell_angstrom": [10.5, 10.5, 29.0], "elements": "Si Si O O O O Si Si O Si Si Si O O Si O O O O O Si Si Si O Si Si O O Si Si O Si O O O O O Si Si O O O O O O O O O O O Si O Si O O O Si O O O Si O O O O O O O O Si Si O O O O O O O O Hf Hf O Hf Hf O O Hf O O Hf Hf O O O Hf O O O O O O O Hf O O Hf Hf Hf Hf O O Hf Hf O O O Hf Hf O O O O O O Hf O O Hf Hf O O O O Hf O O Hf O O O Hf O Hf O Ga O O O O Sc Ga O Ga O O Ga Sc Ga O O O O Ga O", "tags": "01010001011101111101010101100000111011110001101110110101101000011001101012222211222222211221121212121111111222211221222111212212121221111122111111111111111111111111", "positions_angstrom": [[0.085, 1.847, 6.502], [0.248, 9.178, 10.05], [5.733, 1.923, 9.164], [1.43, 3.039, 11.65], [9.48, 2.924, 5.87], [9.494, 8.159, 6.441], [8.336, 3.964, 6.497], [1.074, 10.266, 12.543], [6.788, 7.422, 6.212], [2.675, 4.042, 11.161], [6.894, 1.175, 10.014], [6.375, 9.768, 14.741], [6.843, 3.628, 5.923], [2.794, 5.558, 16.218], [4.052, 10.201, 12.856], [1.832, 5.37, 10.698], [6.718, 8.184, 11.698], [1.298, 1.182, 13.43], [8.656, 5.58, 6.393], [4.767, 10.048, 11.436], [0.212, 9.227, 6.793], [10.274, 3.065, 11.83], [4.4, 2.756, 8.769], [9.306, 1.835, 12.457], [8.275, 7.118, 6.873], [8.993, 7.101, 9.768], [0.621, -0.025, 10.976], [4.267, 8.167, 5.43], [3.259, 9.254, 6.18], [3.869, 7.798, 8.548], [1.657, 8.867, 6.069], [5.261, 3.991, 6.184], [5.038, 5.079, 15.075], [8.204, 6.209, 10.826], [10.452, 9.664, 13.529], [4.216, 2.88, 5.558], [5.837, 9.91, 16.27], [2.647, 1.953, 14.066], [5.787, 9.03, 10.687], [3.48, 3.309, 9.966], [1.594, 2.156, 5.952], [10.28, 0.24, 6.305], [2.362, 7.375, 8.976], [4.874, 8.027, 9.797], [2.55, 9.611, 12.652], [8.092, 7.309, 8.494], [8.366, 1.489, 9.428], [9.966, 4.199, 12.956], [6.844, 1.662, 11.584], [3.715, 9.208, 7.751], [7.611, 6.897, 12.192], [9.244, 8.641, 10.278], [5.203, 6.975, 6.109], [9.035, 7.223, 12.968], [8.313, 3.641, 8.078], [7.55, 3.112, 13.886], [7.689, 1.74, 12.967], [0.012, 2.103, 8.103], [10.393, 6.388, 9.31], [4.516, 6.73, 7.549], [3.172, 1.799, 6.229], [5.078, 5.465, 5.484], [3.427, 1.845, 7.84], [2.59, 3.557, 14.15], [9.789, 3.458, 10.334], [3.462, 0.288, 5.673], [4.916, 3.97, 7.796], [3.9, 1.282, 13.311], [3.782, 4.584, 12.174], [9.313, 2.744, 8.971], [1.34, 6.693, 9.983], [0.502, 9.185, 8.411], [8.625, 7.376, 17.588], [4.687, 3.919, 21.516], [2.21, 2.164, 23.274], [5.019, 5.669, 23.327], [10.269, 2.162, 23.328], [2.21, 5.666, 23.274], [5.774, 4.412, 18.126], [9.832, 2.144, 17.977], [3.576, 9.166, 21.8], [7.459, 9.167, 23.272], [6.164, 7.415, 22.902], [0.913, 3.911, 22.903], [4.687, 0.417, 21.517], [2.159, 7.416, 21.315], [0.912, 7.412, 22.902], [9.614, 9.561, 15.946], [2.322, 1.658, 15.628], [0.915, 0.412, 22.903], [8.827, 9.165, 21.8], [3.315, 2.187, 19.777], [8.123, 5.68, 19.656], [9.939, 0.413, 21.516], [7.333, 3.842, 19.171], [7.409, 7.412, 21.315], [0.598, 4.024, 17.648], [2.21, 9.164, 23.274], [8.63, 0.419, 18.039], [7.461, 5.668, 23.275], [8.286, 5.1, 15.388], [0.68, 7.176, 17.478], [9.681, 5.634, 16.928], [4.967, 9.46, 13.936], [3.711, 0.514, 17.884], [0.639, 0.288, 15.434], [1.881, 3.985, 19.274], [3.576, 5.668, 21.801], [6.162, 0.415, 22.903], [5.018, 9.165, 23.327], [7.457, 2.164, 23.272], [4.74, 9.197, 17.836], [1.943, 7.364, 19.187], [10.27, 5.663, 23.325], [2.159, 3.915, 21.317], [0.844, 2.139, 19.346], [8.826, 2.162, 21.802], [8.826, 5.663, 21.8], [5.016, 2.168, 23.329], [0.871, 9.145, 19.244], [3.252, 7.71, 17.438], [0.906, 5.695, 19.613], [9.937, 3.911, 21.517], [6.181, 1.972, 18.889], [3.576, 2.167, 21.8], [7.409, 0.414, 21.316], [3.385, 9.137, 19.64], [6.161, 3.916, 22.904], [9.771, 9.178, 17.956], [7.406, 3.917, 21.318], [8.679, 8.965, 19.682], [2.159, 0.417, 21.316], [9.937, 7.414, 21.513], [7.334, 7.503, 19.157], [6.236, 9.448, 19.122], [3.434, 5.694, 19.395], [4.372, 5.657, 17.546], [10.373, 7.171, 15.154], [4.688, 7.417, 21.514], [10.269, 9.163, 23.327], [2.078, 0.385, 19.17], [3.321, 3.57, 17.667], [1.877, 7.419, 15.8], [6.691, 10.074, 9.841], [6.728, 4.872, 14.412], [6.676, 5.844, 12.918], [8.603, 2.254, 19.698], [0.262, 4.757, 15.305], [1.995, 9.34, 15.498], [1.906, 3.725, 16.124], [3.589, 5.175, 13.893], [2.187, 6.469, 13.895], [7.274, 0.501, 19.34], [1.064, 8.0, 10.915], [8.653, 3.89, 17.662], [9.283, 3.567, 14.741], [0.224, 6.007, 13.576], [9.175, 8.482, 14.445], [7.365, 8.521, 14.569], [9.949, 2.134, 15.744], [5.672, 7.209, 18.003], [0.672, 0.448, 17.505], [4.464, 2.207, 18.32], [7.182, 0.542, 13.963]]}, "run_times": ["melt and quench of 2 cells with the learned potential PET-MAD, 64 runs (164 atoms): 2,055 to 5,384 s each on 4 vCPUs (AMD EPYC, Intel Xeon).", "r²SCAN relaxation, 128 runs (164 atoms): 103 to 858 s each on 16 vCPUs (AMD EPYC, Intel Xeon).", "HSE06 single point, 4 runs (164 atoms): 388 to 704 s each on 16 vCPUs (AMD EPYC, Intel Xeon)."]}